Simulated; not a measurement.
{"formula": "Ru2MnSi", "space_group": "Fm-3m", "property": "relaxed structure and ground state", "method": {"name": "vdW-DF3-opt2", "program": "VASP 6.6.1", "in_general": "The crystal is relaxed with density functional theory in VASP, a plane-wave PAW code, using vdW-DF3-opt2, a nonlocal van der Waals functional, with spin. DFT starts from a learned potential's guess (PET-MAD or PET-OMat) where that lies near the starting structure, and from the starting structure too where the guess goes far. A few collinear magnetic orders are tried wherever a moment survives, and the relaxation keeps the starting symmetry unless such an order lowers it. All this is at 0 K, for perfectly ordered crystals, without zero-point energy, spin–orbit coupling or a Hubbard U. VASP gives the energies, forces and stresses, and our own optimiser moves the atoms and the cell, with the stress corrected for the finite cutoff.", "caveats": ["This functional's exchange is a GGA's, which makes a magnetic insulator's gap far too narrow, or closes it. In our test rev-vdW-DF2 gave NiCl₂ 1.0 eV, where HSE06 gave 4.2."]}, "notes": ["This functional's exchange is a GGA's, which makes a magnetic insulator's gap far too narrow, or closes it. In our test rev-vdW-DF2 gave NiCl₂ 1.0 eV, where HSE06 gave 4.2."], "structure": {"cell": {"a": 5.879}, "sites": [["Ru", "8c", 0.25, 0.25, 0.25], ["Mn", "4a", 0, 0, 0], ["Si", "4b", 0.5, 0.5, 0.5]], "relaxed_in": "vdW-DF3-opt2", "starting_structure": "a calculated one from the Materials Cloud three-dimensional crystals database, as copied in the data set Massive Atomic Diversity", "before_relaxation": {"space_group": "Fm-3m", "cell": {"a": 5.844}, "sites": [["Ru", "8c", 0.25, 0.25, 0.25], ["Mn", "4a", 0, 0, 0], ["Si", "4b", 0.5, 0.5, 0.5]]}}, "values": {"volume_Å3_per_atom": 12.7, "density_g_per_cm3": 9.32, "formation_energy_eV_per_atom": -0.43, "band_gap_eV": 0.0, "magnetic_order": "antiferromagnetic", "net_spin_moment_μB_per_formula_unit": 0.0, "largest_atomic_spin_moment_μB": 2.9}, "notes_on_the_results": {"notes": ["Relaxed Ru₂MnSi: space group Fm-3m, 4 atoms in the primitive cell, 12.70 Å³ per atom, 9.32 g/cm³", "Neighbours: Ru has 4 Mn at 2.55 Å, 4 Si at 2.55 Å and 6 Ru at 2.94 Å. Mn has 8 Ru at 2.55 Å and 6 Si at 2.94 Å. Si has 8 Ru at 2.55 Å and 6 Mn at 2.94 Å.", "Formation energy: −0.430 eV per atom, from hcp Ru (space group P6_3/mmc), antiferromagnetic fcc Mn (space group Fm-3m, not its usual form) and Si (space group Fd-3m).", "Magnetism: antiferromagnetic, with no net moment. Spins are opposed in half of the Mn–Mn pairs at 4.16 Å and in all at 5.88 Å. The spins form alternating (111) layers, 3.4 Å apart. The moments within atomic spheres, whose radii are about 0.4 of each atom's shortest bond and so grow with it, are Ru ±0.08, Mn ±2.90 μB.", "This is the lowest state found from five collinear starts. On the structure relaxed from parallel spins, rougher runs with fewer k-points give the states these energies in meV per Mn, by the share of Mn–Mn pairs that are opposed: this order (half at 4.16 Å and all at 5.88 Å), −40; parallel, 0; 2/3 at 4.16 Å and none at 5.88 Å, +52; 2/3 at 4.16 Å and 1/3 at 5.88 Å, +67. With each relaxed and with the full k-points, this state lies 39 meV per Mn below parallel spins. The list leaves out the state without moments, which lies at +984.", "Band gap (vdW-DF3-opt2): none, so it is a metal. The density of states at the Fermi level, averaged over about 0.1 eV, is 0.60 per eV per atom."]}, "run_times": {"this_calculation": ["VASP, vdW-DF3-opt2 single point, 7 runs: from 20 s (4 atoms, 5×5×5 k-mesh, spin-polarised, light settings) to 3.6 min (8 atoms, 500 k-points, spin-polarised) on 16 vCPUs, summing to 9.4 min.", "VASP, vdW-DF3-opt2 single point (16 atoms, 128 k-points, spin-polarised, light settings): 3.4 min on 32 vCPUs (Intel Xeon).", "The learned potential PET-OMat, finite-difference Hessian to precondition DFT's relaxation, 4 runs: from 7 s (8 atoms) to 8 s (4 atoms) on 4 vCPUs (Intel Xeon), summing to 30 s.", "VASP, vdW-DF3-opt2 relaxation, 4 runs (spin-polarised): from 1.9 min (4 atoms, 13×13×13 k-mesh, 3 steps) to 5.5 min (8 atoms, 500 k-points, 3 steps) on 16 vCPUs (AMD EPYC), summing to 14 min.", "VASP, vdW-DF3-opt2 single point with band energies (8 atoms, 500 k-points, bands at 150 k-points, spin-polarised): 5.9 min on 16 vCPUs (AMD EPYC).", "Together these used 9.6 vCPU-hours."]}}